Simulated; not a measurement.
{"formula": "BaBi2B4O10", "space_group": "P2_1/c", "property": "point defect", "of": {"defect": "K on Ba's site"}, "method": {"name": "r²SCAN supercell at one k-point, searched from several starting structures in PBEsol, corrected for its size, and set against HSE06's band edges", "program": "VASP 6.6.1, with our DFT code for the band edges and the permittivity, and pydefect 0.10.1 for the correction", "known_error": "Twenty-four acceptors' levels were 0.26 eV from measured ones on average, and mostly too deep, and localised holes were up to 0.8 eV too deep; formation energies were 0.5 eV off for Schottky and Frenkel pairs, nearly all in halides, and a like calculation of neutral oxygen vacancies was 0.8 eV off."}, "notes": ["Charges from +1 to −1 were calculated, in a supercell of 136 atoms whose images lie 12.0 Å apart. There, at one mean-value k-point, away from Γ, VASP relaxed ten defect structures with PBEsol, and then, with r²SCAN, the best at each charge that the defect held. A relaxation stops, often at its first step in the second functional, once it is predicted to gain under 4 meV more in the first or 8 meV in the second, and that gain is counted. One that runs out of steps may have up to 50 meV left. The size correction (after Kumagai and Oba) uses a static permittivity of 11.1 to 16.0 by axis.", "Only the nearest neighbours are listed, so longer bonds may be left out. In such a compound of Bi, HSE06's gap may be too wide as well as too narrow, and the levels' depths err with it. The edges' error also passes into the formation energies of charged states, and of those with a shallow or localised carrier.", "The remaining notes are on the crystal's structure and ground state.", "With spin–orbit coupling a gap in r²SCAN is usually too narrow, so it needn't be nearer the real one than the gap without."], "caution": "Some of these results are doubtful; see the notes after them.", "structure": {"cell": {"a": 10.173, "b": 6.392, "c": 12.491, "beta": 102.99}, "sites": [["Ba", "4e", 0.1276, 0.0936, 0.3765], ["Bi", "4e", 0.273, 0.6493, 0.6283], ["Bi", "4e", 0.4834, 0.178, 0.6169], ["B", "4e", 0.0063, 0.1094, 0.1048], ["B", "4e", 0.1971, 0.1292, 0.659], ["B", "4e", 0.2166, 0.5842, 0.3276], ["B", "4e", 0.3879, 0.2049, 0.8297], ["O", "4e", 0.0556, 0.5818, 0.6374], ["O", "4e", 0.0889, 0.2353, 0.5766], ["O", "4e", 0.1264, 0.6641, 0.3996], ["O", "4e", 0.1323, 0.0083, 0.73], ["O", "4e", 0.2733, 0.5024, 0.0966], ["O", "4e", 0.2874, 0.7272, 0.7982], ["O", "4e", 0.2889, 0.2124, 0.2257], ["O", "4e", 0.313, 0.0653, 0.8885], ["O", "4e", 0.4385, 0.124, 0.4054], ["O", "4e", 0.4959, 0.0965, 0.7901]], "relaxed_in": "r²SCAN", "starting_structure": "a calculated one from the Materials Project"}, "values": {"host_band_gap_eV": 4.7, "stable_charges": [0, -1], "further_charges_may_be_stable": true, "transition_levels": [{"charges": "0/-1", "above_valence_band_eV": 0.81, "below_conduction_band_eV": 3.89, "kind": "hole localised at the defect"}], "formation_energy_with_fermi_level_at_valence_band_top_eV": {"0": 1.31, "-1": 2.12}, "formation_energy_with_fermi_level_in_mid_gap_eV": -0.23, "growth_for_these_energies": {"favours_the_defect": "most", "chemical_potentials_from_elements_at_0_K_eV": {"K": -2.92, "Ba": -6.43}, "in_equilibrium_with": ["O₂ gas at 1000 K and 1 bar", "solid Bi₄O₃(BO₃)₂ from the Materials Project", "solid Bi₃B₅O₁₂ from the Materials Project", "solid K₂B₄O₇ from the Materials Project"]}, "unpaired_electrons": {"0": 1, "-1": 0}, "capture_of_a_carrier": {"charge_before": 0, "captures": "electron", "zero_phonon_line_eV": 3.89, "relaxation_energy_eV": 1.15, "mean_phonon_energy_meV": 86, "huang_rhys_factor": 13.4, "classical_barrier_to_nonradiative_capture_eV": 1.64, "emission_peak_if_radiative_eV": 2.75, "emission_width_at_300_K_eV": 0.77}}, "ground_state": {"method": "r²SCAN", "program": "our DFT code", "energy_above_hull_meV_per_atom": 0, "magnetic_order": "none"}, "notes_on_the_results": {"notes": ["Aligned by the mean electrostatic potential, HSE06's valence-band top lies 0.59 eV below r²SCAN's, and its conduction-band bottom 0.22 eV above r²SCAN's, whose gap is 3.89 eV with the supercell's settings. These values leave out spin–orbit coupling, which narrows the ground state's gap by 0.41 eV. Unless it is said below, a deep level stays put while those edges move, so its depth changes by that edge's shift.", "At the level (0/−1) the hole is localised on a pair of O that were 2.42 Å apart. Its energy is taken from the orbital that it empties, in the distorted cell with that orbital filled, since r²SCAN would spread it out, and moves with the valence-band top from r²SCAN to HSE06. It isn't known whether the defect can turn positive, since no starting structure put a second hole into the first one's distortion.", "At a charge of −1, it has 12 O at 2.77 to 3.21 Å and 3 B at 3.14 to 3.36 Å, where Ba had 12 O at 2.76 to 3.19 Å and 3 B at 3.12 to 3.36 Å. At a charge of 0 the defect has the localised hole. It is shared by two O, which close from 2.42 to 2.22 Å and hold 51% and 29% of its orbital.", "At a charge of 0 the defect can capture an electron from the conduction-band bottom, which frees 3.89 eV. The atoms then move, by 3.3 amu^½ Å in mass-weighted distance, and give 1.15 eV to phonons, so the emission peaks at 2.75 eV. Of that relaxation, 0.29 eV is the correction for the cell's size, mostly for the ions' polarisation beyond it. The motion and its forces are only those within the cell. By the forces that set off that motion, the phonons' mean energy is 86 meV, and so the Huang–Rhys factor is 13. That makes the band 0.74 eV wide at half its height in the cold, and 0.77 eV at 300 K. The two states' parabolas cross 1.6 eV up, which is the classical barrier to capture without light. Any error in HSE06's gap passes into these energies. Stiff modes rule the phonons' mean energy, so the Huang–Rhys factor is a lower bound. The electron is taken from its band's edge, though by this method it first traps itself in this crystal, by 0.56 eV, which would lower the zero-phonon line by as much. In our tests in GaN, this method's emission peaks were 0.15 to 0.9 eV too low.", "By this method a hole also traps itself in the perfect crystal, by 0.51 eV, so no more than the rest of its depth binds it to the defect.", "With the Fermi level at the valence-band top, the formation energy is 2.85 eV at a charge of +1. By these runs that charge is never stable, and in a larger cell the defect may not keep it.", "O₂ is taken as no richer than at 1000 K and 1 bar, and all else is at 0 K. With the Fermi level less than 2.58 eV below the conduction-band bottom its energy is below zero, so it would form until it had pushed the Fermi level back.", "The remaining notes are on the crystal's structure and ground state.", "The ground state's band edges weren't searched for again with spin–orbit coupling, so its gap with that may be too wide.", "Without spin–orbit coupling, a wide gap in r²SCAN of an oxide of Bi is typically within about 10% of the measured edge of absorption."]}, "run_times": {"this_property": ["Our DFT code, r²SCAN single point (68 atoms, 18 k-points): 20 s on 16 vCPUs (AMD EPYC).", "Our DFT code, HSE06 single point with band energies (68 atoms, 12 k-points, bands at 2 k-points): 6.1 min on 32 vCPUs (AMD EPYC).", "Our DFT code, r²SCAN single point with band energies (68 atoms, 30 k-points, bands at 4 k-points): 18 s on 16 vCPUs (AMD EPYC).", "Our DFT code, r²SCAN DFPT Γ-point phonons, permittivity and Born charges with their ground state (68 atoms, 18 k-points, further k-points of its own for the field's response): 7.0 min on 16 vCPUs (AMD EPYC).", "pydefect, finite-size charge corrections, 20 runs: 3 to 9 s each on 4 vCPUs (AMD EPYC), summing to 95 s.", "Its runs, timed or not, include those on the perfect crystal, and any on an element, but not those behind its hull of competing phases."]}}